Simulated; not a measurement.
{"formula": "Sr6RhIr", "space_group": "Amm2", "property": "Bader charges", "method": {"name": "r²SCAN+rVV10, with Bader's analysis of the density", "program": "our DFT code", "known_error": "In our tests on over 100 crystals, our DFT code's and VASP's mean charges of an element differed by 0.01 e in the median, and by about 0.3 e at most, in perchlorates, where our DFT code's match a calculation with all the electrons."}, "notes": ["A Bader charge is not an oxidation state: in a salt it's usually smaller, and in an alloy it also counts how the atoms share the space.", "Our own script averages the atoms' charges, and gives any maximum of the density on a bond between two like atoms of a non-metal or metalloid to those atoms.", "Electrons between the atoms, as in an electride, count as an atom's unless the density has a maximum there.", "The values leave out spin–orbit coupling."], "structure": {"cell": {"a": 9.902, "b": 4.255, "c": 13.741}, "sites": [["Sr", "2a", 0, 0, 0], ["Sr", "2b", 0.5, 0, 0.1767], ["Sr", "4c", 0.1805, 0, 0.7409], ["Sr", "4c", 0.3241, 0, 0.4346], ["Rh", "2a", 0, 0, 0.3461], ["Ir", "2b", 0.5, 0, 0.8294]], "relaxed_in": "r²SCAN+rVV10", "starting_structure": "a calculated one from the Open Quantum Materials Database"}, "values": {"mean_charges_e": {"Sr": 0.89, "Rh": -2.61, "Ir": -2.72}, "mean_basin_volumes_Å3": {"Sr": 31.0, "Rh": 51.9, "Ir": 51.8}}, "ground_state": {"method": "r²SCAN+rVV10", "program": "our DFT code", "energy_above_hull_meV_per_atom": 31, "magnetic_order": "none"}, "run_times": {"this_property": ["Our DFT code, r²SCAN+rVV10 single point with Bader charges (8 atoms, 324 k-points): 19 s on 16 vCPUs (AMD EPYC)."]}}